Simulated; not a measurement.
{"formula": "Sc4RuAl3", "space_group": "P4/mmm", "property": "shifts of the vibrations at Γ with pressure", "method": {"name": "harmonic modes at Γ, from force constants by perturbation theory in r²SCAN, in cells with 2% less and more volume, with the shape and atoms relaxed", "program": "The DFT code, with our own scripts for the modes and their slopes", "known_error": "In our only test on a metal, Sb, the slope was nearly twice the measured one, while in 14 insulators without moments, half of 62 measured slopes, all under 10 cm⁻¹ per GPa, were met within 0.4."}, "notes": ["A Grüneisen parameter is −d ln ν/d ln V, and a slope is that times the frequency over the bulk modulus, both at zero pressure and 0 K.", "In our tests, two codes' Grüneisen parameters differed by up to 0.15 for lines above 170 cm⁻¹, and mostly by up to 0.4 for those from 90 to 150, and none under 90 was compared. For a line near 90 cm⁻¹ that pressure softens fast, they were −5.9 and −4.4.", "In our tests on 20 non-magnetic metals in r²SCAN, 1.5 times the k-points along each axis changed the highest line's Grüneisen parameter by 3% or less in 18, and by 10 and 14% in the other two.", "The k-points can move a metal's low modes far: in our tests a denser mesh raised one by half in one metal, and made a large imaginary one real in another."], "caution": "Some of these results are doubtful; see the notes after them.", "structure": {"cell": {"a": 3.308, "c": 13.53}, "sites": [["Sc", "2g", 0, 0, 0.1103], ["Sc", "2g", 0, 0, 0.3692], ["Ru", "1c", 0.5, 0.5, 0], ["Al", "1d", 0.5, 0.5, 0.5], ["Al", "2h", 0.5, 0.5, 0.2389]], "relaxed_in": "r²SCAN", "starting_structure": "a calculated one from the Alexandria database"}, "values": {"highest_mode_slope_cm-1_per_GPa": 2.8, "highest_mode_gruneisen_parameter": 0.8, "least_gruneisen_parameter_of_modes_from_50_cm-1": 0.8, "modes": [{"frequency_cm-1": 102, "symmetry": "A2u", "allowed_in": "infrared", "gruneisen_parameter": 2.4, "slope_cm-1_per_GPa": 2.6, "kinetic_energy_and_motion": "Sc 41%, Ru 40%, Al 19%"}, {"frequency_cm-1": 112, "symmetry": "Eg", "allowed_in": "Raman", "gruneisen_parameter": 1.3, "slope_cm-1_per_GPa": 1.6, "kinetic_energy_and_motion": "Sc 73%, Al 27%"}, {"frequency_cm-1": 113, "symmetry": "Eu", "allowed_in": "infrared", "gruneisen_parameter": 1.5, "slope_cm-1_per_GPa": 1.9, "kinetic_energy_and_motion": "Sc 45%, Ru 37%, Al 18%"}, {"frequency_cm-1": 147, "symmetry": "A1g", "allowed_in": "Raman", "gruneisen_parameter": 1.7, "slope_cm-1_per_GPa": 2.7, "kinetic_energy_and_motion": "Sc 52%, Al 48%"}, {"frequency_cm-1": 189, "symmetry": "Eg", "allowed_in": "Raman", "gruneisen_parameter": 1.34, "slope_cm-1_per_GPa": 2.7, "kinetic_energy_and_motion": "Sc 100%"}, {"frequency_cm-1": 194, "symmetry": "Eu", "allowed_in": "infrared", "gruneisen_parameter": 1.36, "slope_cm-1_per_GPa": 2.9, "kinetic_energy_and_motion": "Sc 49%, Ru 35%, Al 16%"}, {"frequency_cm-1": 197, "symmetry": "A2u", "allowed_in": "infrared", "gruneisen_parameter": 1.22, "slope_cm-1_per_GPa": 2.6, "kinetic_energy_and_motion": "Al 38%, Sc 36%, Ru 26%"}, {"frequency_cm-1": 262, "symmetry": "Eu", "allowed_in": "infrared", "gruneisen_parameter": 1.8, "slope_cm-1_per_GPa": 5.1, "kinetic_energy_and_motion": "Al 78%, Sc 22%"}, {"frequency_cm-1": 269, "symmetry": "A1g", "allowed_in": "Raman", "gruneisen_parameter": 1.39, "slope_cm-1_per_GPa": 4.0, "kinetic_energy_and_motion": "Sc 68%, Al 32%"}, {"frequency_cm-1": 272, "symmetry": "A2u", "allowed_in": "infrared", "gruneisen_parameter": 1.35, "slope_cm-1_per_GPa": 4.0, "kinetic_energy_and_motion": "Al 61%, Sc 34%"}, {"frequency_cm-1": 284, "symmetry": "Eg", "allowed_in": "Raman", "gruneisen_parameter": 1.59, "slope_cm-1_per_GPa": 4.9, "kinetic_energy_and_motion": "Al 72%, Sc 28%"}, {"frequency_cm-1": 291, "symmetry": "Eu", "allowed_in": "infrared", "gruneisen_parameter": 1.71, "slope_cm-1_per_GPa": 5.4, "kinetic_energy_and_motion": "Al 66%, Sc 34%"}, {"frequency_cm-1": 298, "symmetry": "A2u", "allowed_in": "infrared", "gruneisen_parameter": 1.73, "slope_cm-1_per_GPa": 5.5, "kinetic_energy_and_motion": "Al 59%, Sc 39%"}, {"frequency_cm-1": 323, "symmetry": "A1g", "allowed_in": "Raman", "gruneisen_parameter": 0.8, "slope_cm-1_per_GPa": 2.8, "kinetic_energy_and_motion": "Sc 80%, Al 20%"}], "bulk_modulus_GPa": 93, "percent_change_of_axes_for_1_percent_of_volume": {"a": 0.21, "c": 0.57}}, "ground_state": {"method": "r²SCAN", "program": "dft", "energy_above_hull_meV_per_atom": 2, "magnetic_order": "none"}, "notes_on_the_results": {"notes": ["If it's really a metal, free electrons largely hide the infrared lines.", "A separate calculation of its harmonic spectrum, by frozen waves, found no imaginary mode at its own wavevectors."]}, "run_times": {"this_property": ["r²SCAN relaxation in a fixed cell, 7 runs (8 atoms, 576 k-points): from 6 s (2 steps) to 15 s (4 steps) on 16 vCPUs (Intel Xeon), summing to 72 s.", "r²SCAN DFPT Γ-point phonons with their ground state, 3 runs (8 atoms, 576 k-points): 4.7 to 5.5 min each on 16 vCPUs (Intel Xeon), summing to 15 min.", "Together these used 4.3 vCPU-hours."]}}